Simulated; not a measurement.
{"formula": "Fr2LiCeCl6", "space_group": "Fm-3m", "property": "Bader charges", "method": {"name": "r²SCAN+U (U = 1 eV on Ce), with Bader's analysis of the density", "program": "our DFT code", "known_error": "In our tests on over 100 crystals, our DFT code's and VASP's mean charges of an element differed by 0.01 e in the median, and by about 0.3 e at most, in perchlorates, where our DFT code's match a calculation with all the electrons."}, "notes": ["A Bader charge is not an oxidation state: in a salt it's usually smaller, and in an alloy it also counts how the atoms share the space.", "Our own script averages the atoms' charges, and gives any maximum of the density on a bond between two like atoms of a non-metal or metalloid to those atoms.", "The values leave out spin–orbit coupling.", "The remaining notes are on the crystal's structure and ground state.", "Nearly all the compounds of Fr from which the hull is built are copies of like elements' compounds, so a missing competing phase is likelier than usual.", "In our tests on UO₂, CeO₂ and CeF₃, the gap in r²SCAN+U was about 1 to 3 eV too narrow (against the measured gaps in Chen and Kaltsoyannis, J. Phys. Chem. C 126, 11426, 2022; Lukens et al., Chemical Science, 2023; and Itoh et al., Journal of Luminescence, 2009).", "r²SCAN+U can choose the wrong magnetic order, or give one to a crystal that really has none."], "caution": "The crystal's structure or ground state is in some doubt; see the notes after the results.", "structure": {"cell": {"a": 10.753}, "sites": [["Fr", "8c", 0.25, 0.25, 0.25], ["Li", "4a", 0, 0, 0], ["Ce", "4b", 0.5, 0.5, 0.5], ["Cl", "24e", 0.2438, 0, 0]], "relaxed_in": "r²SCAN+U (U = 1 eV on Ce)", "starting_structure": "a guess, made by putting other elements into another crystal's structure, with its cell estimated from like compounds, by learned potentials and a fit to DFT's volumes"}, "values": {"mean_charges_e": {"Fr": 0.89, "Li": 0.92, "Ce": 2.07, "Cl": -0.8}, "mean_basin_volumes_Å3": {"Fr": 42.4, "Li": 3.9, "Ce": 19.6, "Cl": 33.7}}, "ground_state": {"method": "r²SCAN+U", "program": "our DFT code", "energy_above_hull_meV_per_atom": 0, "magnetic_order": "ferromagnetic", "kind_of_order_is_decided_in_this_method": false}, "notes_on_the_results": {"notes": ["The remaining notes are on the crystal's structure and ground state.", "The magnetic order is undecided, since the lowest states are too close to rank with confidence. The spins lie 7.6 Å or more apart and hardly couple, so they would be paramagnetic at all but the lowest temperatures."]}, "run_times": {"this_property": ["Our DFT code, r²SCAN+U single point with Bader charges (10 atoms, 128 k-points, spin-polarised): 57 s on 4 vCPUs (Intel Xeon)."]}}